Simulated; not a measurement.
{"property": "binding of a point defect to a dislocation", "host": "GaP", "host_structure": "zinc-blende", "dislocation": "perfect screw dislocation", "burgers_vector": "1/2⟨110⟩, 3.86 Å long", "line": "⟨110⟩", "form": "glide set, reconstructed with a double period, which in r²SCAN lies 0.04 eV/Å above the lowest form found", "defect": "Mn in place of Ga", "series": ["Substitutes for Ga, and its vacancy, at the perfect screw dislocation (glide set) in GaP, by defect", "Mn in place of Ga at the dislocations of GaP, by dislocation"], "definition": "The defect's energy in the perfect crystal less that at its best place found at the core, each over the same cell without it, so that a positive value means attraction. The defect is defined by the atoms added and removed, and may take any shape. The main value has the Fermi level at the middle of each method's own gap, and on each side the charge that HSE06 makes stable there, among those found. The cores' own bands keep their filling.", "cell": "A periodic cell of 576 atoms, 15.4 Å long along the line, has two straight dislocations of opposite sign. Each lies 19 Å from the nearest other, and the cell was strained to cancel its mean stress, except along the line. They were begun undissociated, and the cell is too small for widely split partials. One dislocation takes the defect.", "method": "Plane-wave PAW DFT in our DFT code, at 0 K, with no vibrations or spin–orbit coupling. Every run has a cutoff of 330 eV (the middle of its fade, and below the program's default for many elements) and Gaussian smearing of 0.01 eV. r²SCAN relaxed the structures, at its own lattice. The values in HSE06 and a dielectric-dependent r²SCAN hybrid (10.7% exact exchange, which is 1/ε∞ in r²SCAN) are single points on those. Each supercell's energy follows our DFT code's search for lower electronic states, magnetic ones included. The reference is a perfect supercell of 576 atoms with the same length along the line. Forces are under 0.02 eV/Å, at the k-point (¼, ¼, ¼). Charged cells have Kumagai and Oba's correction, with r²SCAN's static permittivity (a mean of 11.4), and the two cells are aligned by the potential at the atoms farthest from the cores. A charge counts only where our own test finds its carriers bound to the defect, and not spread through the cell or along a core. A carrier that only a hybrid's own relaxation would trap is missed.", "search": "At the core the learned potential PET-OMat made 63 relaxations, from unlike sites and from random leaps. At each charge of the main search another learned potential relaxed 43 starts. DFT relaxed 28 structures: the lowest of those and some sites picked for their strain or bonding, and at other charges its own lowest and some with a bond opened. The perfect crystal was searched likewise, with 6 in DFT.", "known_errors": "This kind of calculation missed its small check against measurements. In Si, r²SCAN binds neutral O 44% and neutral B 90% more strongly than measured, and neutral Au 53% more weakly, though measurements average over sites. A weaker check of sites, mostly against images of nitride alloys, passed with 9 of 10: in eight cases in GaN, AlN and diamond (four from one experiment) r²SCAN puts the solute on the observed side of the core, as its size alone would, and in GaN it picks the dislocation that gathers more Al, but not the one that gathers more Mg. Binding energies in other hosts, and the charge levels, are unchecked. In 15 repeats, a cell with 1.8 times the atoms changed r²SCAN's binding by 0.025 eV (3%) on average, and by up to 0.08 eV (20%) for a charged dopant in GaAs. In 5, a longer line changed it by 0.016 eV (1%) on average. In 29 random cases, two searches from different seeds, one twice as wide and neither with exchanges of atoms, gave main values within 0.05 eV in 25. For a vacancy and an interstitial in SiC they differed by 0.6 and 0.7 eV (19 and 66%). In 6 cases the energy at some charge differed by over 0.1 eV, so the other charges and the levels are less sure. On 67 bindings in 14 semiconductors, r²SCAN in VASP differed by 0.024 eV (2%) on average, and at most by 0.18 eV (43%), for Cu in InP. That leaves out five in which VASP ended in another spin state, and those in which it gave no value. In 58 tests of r²SCAN, PBEsol and RPBE on small cells, these settings gave forces within 0.5% of those at 600 eV with the default cores.", "charge": {"at_the_core": -1, "in_the_perfect_crystal": -1}, "binding_energy_eV": {"r²SCAN": 0.55, "HSE06": 0.6, "dielectric-dependent r²SCAN hybrid": 0.59}, "agreement": "All find attraction. They span 0.05 eV, or 9% of their mean size.", "by_charge": {"+2": {"r²SCAN at the core": "4 P at 2.40–2.52 Å, 4.0 μB, but not stable while the clean core is neutral, so the core itself may hold these carriers", "r²SCAN in the perfect crystal": "4 P at 2.36 Å, 2.0 μB, and metastable, as freeing carriers to a band gains 0.14 eV"}, "+1": {"r²SCAN at the core": "4 P at 2.44–2.53 Å, 5.0 μB", "r²SCAN in the perfect crystal": "4 P at 2.36–2.37 Å, 3.0 μB", "binding_eV": {"r²SCAN": 1.07, "HSE06": 1.8}}, "0": {"r²SCAN at the core": "4 P at 2.39–2.46 Å, 4.0 μB", "r²SCAN in the perfect crystal": "4 P at 2.38 Å, 4.0 μB", "binding_eV": {"r²SCAN": 0.87, "HSE06": 0.97}}, "−1": {"r²SCAN at the core": "4 P at 2.43–2.48 Å, 5.0 μB", "r²SCAN in the perfect crystal": "4 P at 2.40 Å, 5.0 μB", "binding_eV": {"r²SCAN": 0.55, "HSE06": 0.6}}, "−2": {"r²SCAN at the core": "4 P at 2.35–2.46 Å, 4.0 μB, but not stable while the clean core is neutral, so the core itself may hold these carriers", "r²SCAN in the perfect crystal": "leaves electrons in a band"}}, "charge_levels": {"about": "Transitions between the charges that count, in eV above the perfect crystal's valence edge, so with no shallow, hydrogen-like ones. HSE06 has only the charges that r²SCAN makes stable, or nearly so, in or near its gap, at the core or in the crystal. The core's are given only within the window in which the clean core stays neutral, as judged by the clean array's bands and by opening a bond to trap two carriers. Here it's narrowed by a deeper trap, which separate runs found by relaxing a guest's charged form without the guest.", "r²SCAN": {"crystal's_gap": 1.85, "in_the_perfect_crystal": {"+1/0": 0.01, "0/−1": 0.26}, "window": [0.16, 1.29], "at_the_core": {"+1/0": 0.2, "0/−1": 0.58}, "binding_eV_with_the_Fermi_level_at_the_window's_ends": [0.91, 0.55]}, "HSE06": {"crystal's_gap": 2.23, "in_the_perfect_crystal": {"0/−1": 0.23}, "window": [0.4, 1.68], "at_the_core": {"+1/−1": 0.7}, "binding_eV_with_the_Fermi_level_at_the_window's_ends": [1.21, 0.6]}}, "by_place": {"about": "r²SCAN's binding at each unlike place that it relaxed, with the charge 0 there and in the perfect crystal.", "columns": ["x from the core's middle (Å)", "y", "the clean site's volume (% over the crystal's)", "nearest atoms", "binding (eV)"], "rows": [[2.5, 0.5, 6.1, "4 P at 2.39–2.46 Å", 0.87], [0.4, -2.6, 6.3, "4 P at 2.39–2.47 Å", 0.85], [1.2, 3.6, 2.1, "4 P at 2.33–2.49 Å", 0.63], [-1.1, 0.8, 8.1, "3 P + 1 Ga at 2.33–2.84 Å", 0.36], [-1.2, 0.7, 8.3, "3 P + 1 Ga at 2.33–2.85 Å", 0.35], [-4.3, 0.7, -3.0, "4 P at 2.34–2.39 Å", 0.31], [9.4, -8.9, 0.2, "4 P at 2.38 Å", 0.05, "between the dislocations"]]}, "structures_in_r²SCAN": {"about": "Of the main states. Atoms are given in Å from the guest, with z along the line, and at the core y normal to {111}. The crystal's nearest neighbours are 2.36 Å apart. A Löwdin charge depends on its basis, and suits only a comparison of the two places.", "clean_core": {"period_ang": 7.71, "in_7.71_ang_of_line": {"rings_of_3_4_5_or_7_atoms": {"5": 4, "7": 8}, "atoms_without_their_four_usual_neighbours": {"Ga bonded to 1 Ga and 3 P": 2, "P bonded to 3 Ga and 1 P": 2}}, "shortest_and_longest_bonds_ang": {"Ga–P": [2.3, 2.52], "P–P": [2.3, 2.3], "Ga–Ga": [2.62, 2.62]}, "least_and_greatest_bond_angle_deg": [91, 127]}, "at_the_core": {"ang_from_the_core's_middle": 2.5, "clean_site's_Voronoi_volume_percent_over_the_crystal's": 6.1, "clean_site's_neighbours": {"P": 4}, "electron's_potential_energy_at_the_clean_site_over_the_far_atoms'_eV": -0.2, "nearest_atoms": "4 P at 2.43–2.48 Å", "ang_off_its_site": 0.1, "host_atoms_that_moved_over_0.3_bonds": 0, "Lowdin_charge_e": 1.09, "moment_added_to_the_cell_muB": 5.0, "guest's_Hirshfeld_moment_muB": 4.33, "charge_correction_eV": 0.06, "atoms": ["Mn 0.00 0.00 0.00", "P 1.14 -0.76 2.01", "P 1.34 -0.90 -1.84", "P -0.05 2.33 0.84", "P -2.01 -0.94 -1.12", "Ga -1.20 3.14 -0.98", "Ga -3.53 0.14 0.33", "Ga 0.18 -0.04 -3.64", "Ga 1.26 -3.10 1.68", "P -0.03 2.30 -3.06", "Ga 2.15 3.13 0.61", "Ga 3.47 -0.02 -1.76", "Ga -2.08 -3.23 -0.71", "Ga 3.36 0.00 2.11", "P -1.98 -0.93 -3.38", "Ga 0.21 0.00 4.06", "Ga 1.32 -3.20 -2.20", "P -0.98 -3.83 1.37", "P -3.44 2.41 -0.50"]}, "in_the_perfect_crystal": {"nearest_atoms": "4 P at 2.40 Å", "ang_off_its_site": 0.0, "host_atoms_that_moved_over_0.3_bonds": 0, "Lowdin_charge_e": 1.06, "moment_added_to_the_cell_muB": 5.0, "guest's_Hirshfeld_moment_muB": 4.25, "charge_correction_eV": 0.06, "atoms": ["Mn 0.00 0.00 0.00", "P 1.13 -0.80 -1.95", "P 1.13 -0.80 1.95", "P 0.00 2.40 0.00", "P -2.26 -0.80 0.00", "Ga 0.02 -0.02 -3.85", "Ga 0.02 -0.02 3.85", "Ga -3.35 -0.02 -1.91", "Ga -1.10 3.16 -1.91", "Ga -3.34 -0.02 1.91", "Ga -1.10 3.16 1.91", "Ga 2.21 3.16 0.00", "Ga -2.24 -3.13 0.00", "Ga 3.33 -0.02 -1.94", "Ga 1.13 -3.13 -1.94", "Ga 3.33 -0.02 1.94", "Ga 1.13 -3.13 1.94"]}}, "run_times": ["r²SCAN relaxation of the host alone in the dipole's cell, with a search for lower electronic states, in our DFT code (576 atoms): 46 s on one H200.", "a search of a defect's sites and shapes, with the learned potential PET-OMat, 2 runs (576 atoms): 99 to 255 s each on 16 vCPUs (AMD EPYC, Intel Xeon).", "r²SCAN relaxation of the defect in the dipole's cell, with a search for lower electronic states, in our DFT code, 28 runs (576 atoms): 72 to 161 s each on one H100.", "relaxations with a learned potential, and not DFT, 10 runs (576 atoms): 3 to 9 s each on one shared H100.", "r²SCAN relaxation of the host after the guest has left, in the dipole's cell, with a search for lower electronic states, in our DFT code, 2 runs (576 atoms): 50 to 52 s each on one H100.", "HSE06 single point of the defect in the dipole's cell, with a search for lower electronic states, in our DFT code, 5 runs (576 atoms): 198 to 272 s each on one H100.", "HSE06 single point of the host alone in the dipole's cell, with a search for lower electronic states, in our DFT code (576 atoms): 79 s on one H200.", "r²SCAN relaxation of carriers that the clean core traps, in the dipole's cell, with a search for lower electronic states, in our DFT code, 4 runs (576 atoms): 43 to 82 s each on one H200.", "HSE06 single point of carriers that the clean core traps, in the dipole's cell, with a search for lower electronic states, in our DFT code (576 atoms): 101 s on one H100.", "HSE06 single point of carriers that the clean core traps, in the dipole's cell, with a search for lower electronic states, in our DFT code, 2 runs (576 atoms): 78 to 92 s each on one H200.", "dielectric-dependent r²SCAN hybrid single point of the defect in the dipole's cell, with a search for lower electronic states, in our DFT code (576 atoms): 280 s on one H100.", "dielectric-dependent r²SCAN hybrid single point of the host alone in the dipole's cell, with a search for lower electronic states, in our DFT code (576 atoms): 114 s on one H200.", "r²SCAN relaxation of the host alone in the perfect supercell, with a search for lower electronic states, in our DFT code (576 atoms): 35 s on one H200.", "r²SCAN relaxation of the defect in the perfect supercell, with a search for lower electronic states, in our DFT code, 2 runs (576 atoms): 87 to 110 s each on one H100.", "r²SCAN relaxation of the defect in the perfect supercell, with a search for lower electronic states, in our DFT code, 4 runs (576 atoms): 66 to 100 s each on one H200.", "HSE06 single point of the defect in the perfect supercell, with a search for lower electronic states, in our DFT code, 4 runs (576 atoms): 196 to 309 s each on one H200.", "HSE06 single point of the host alone in the perfect supercell, with a search for lower electronic states, in our DFT code (576 atoms): 79 s on one H200.", "dielectric-dependent r²SCAN hybrid single point of the defect in the perfect supercell, with a search for lower electronic states, in our DFT code (576 atoms): 192 s on one H200.", "dielectric-dependent r²SCAN hybrid single point of the host alone in the perfect supercell, with a search for lower electronic states, in our DFT code (576 atoms): 112 s on one H200."]}